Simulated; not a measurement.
{"property": "adsorption energy", "adsorbate": "Hf(OtBu)4", "adsorbate_name": "tetrakis(tert-butoxo)hafnium", "adsorbate_formula": "C16H36HfO4", "surface": "bare β-Mo₂N(001)", "series": ["Adsorption of compounds of Hf on bare β-Mo₂N(001), changing the ligands"], "definition": "The energy of the slab with one adsorbate, less those of the relaxed clean slab and the free adsorbate, so that a negative one means binding. It has no zero-point, thermal or spin–orbit term.", "method": "Plane-wave PAW DFT, with a dipole correction and Gaussian smearing of 0.2 eV, extrapolated to none. r²SCAN+rVV10 relaxed the slabs at a cutoff of 570 eV with a shifted 2×2 mesh, and their energies are single points with a Γ-centred 3×3 mesh. rev-vdW-DF2 and vdW-DF2 each relaxed the lowest structure and its references again, with no search of its own (so a looser form may be lower in it) and with the slab scaled to its own lattice, at 510 eV (570 for vdW-DF2). The free adsorbate is in a box, at Γ with 0.01 eV of smearing, relaxed from a conformer that the learned potential OrbMol chose. The DFT code's cutoffs are the middle of a smooth edge, and its single points have its search for lower electronic states. The slab's runs have no spin, though r²SCAN+rVV10 would lower the clean one's free energy at this smearing by 0.04 eV by making it magnetic, which is probably an artefact.", "slab": "The slab was cut from the bulk crystal, with 4 atomic layers. The lowest 2 are held at the bulk's places. The best arrangements from annealing with the learned potential PET-MAD-S were at most 0.01 eV lower in DFT. Its cell has 64 Mo and 32 N, and one adsorbate on one side, which is 0.69 per nm².", "search": "The learned potential PET-MAD with D3 and another learned potential proposed poses from 240 starts and 48 further moves. DFT took a few steps in 8 trials, and went on to relax 1. The search was for the whole molecule, and didn't look for its reactions, whose products may lie much lower. Starts were put in contact, so a barrier may lie between the gas and a structure here.", "known_errors": "Against 5 measured energies of small molecules on RuO₂, IrO₂ and TiN, r²SCAN+rVV10 failed our check. It missed them by 0.47 eV on average (41% of their mean), mostly binding too strongly. The other methods' errors in the energies were 31% in rev-vdW-DF2, 17% in vdW-DF2 and 36% in RPBE. None of those adsorbates had Hf. Against the RPA on its own structures, on Cu, Ru, Mo and TiN, r²SCAN+rVV10 bound molecules more strongly by 0.42 eV on average (44%, in 38 cases), and atoms and radicals by 0.45 eV (12%, in 17). rev-vdW-DF2 did so by 21% and 13%. In 70 random cases, two searches that were at least as thorough as this one differed by over 0.05 eV in five (by up to 1.2 eV, or about 50%), and in a sixth only one of them found a minimum with the molecule whole. So a lower structure is missed in a few per cent or more. In 25 cases, 1.3 to 2 times the area moved the energy by 0.02 eV on average (1%), and 0.19 at most. On ten metallic faces two more held layers moved CO's and O's energies by 0.06 eV on average (2%), and by 0.13 at most.", "notes": ["The energies here count from a higher, metastable form."], "adsorption_energy_eV": {"r²SCAN+rVV10": -4.57, "rev-vdW-DF2": -3.71, "vdW-DF2": -2.31}, "agreement": "The 3 functionals agree on the sign. They span 2.26 eV, or 49% of r²SCAN+rVV10's value.", "log10_of_the_desorption_rate_per_s": {"about": "Only an estimate, which takes the binding energy for the barrier. Its prefactor of 1e16 per second is assumed, and could be off by two or three powers of ten. Each 0.1 eV of error in the energy is about another, and r²SCAN+rVV10 mostly binds too strongly, so the true rate is probably higher, and may lie outside the range. A reaction may come first.", "150 °C": {"r²SCAN+rVV10": -38, "range_over_the_functionals": [-38, -12]}, "300 °C": {"r²SCAN+rVV10": -24, "range_over_the_functionals": [-24, -4]}}, "in_r²SCAN+rVV10": {"geometry": {"about": "A bond here is a distance within 0.4 Å of the sum of two covalent radii, or 0.3 Å with H.", "binding": "4 of its O are each bonded to 1 Mo of the surface.", "bonds_to_the_surface": {"adsorbate O (which had bonds to 1 C and 1 Hf) to surface Mo (which had 3 N among its neighbours)": {"ang": [2.19, 2.19], "bond_index_ICOBI": [0.35, 0.35]}, "adsorbate O (which had bonds to 1 C and 1 Hf) to surface Mo (which had 2 N among its neighbours)": {"ang": [2.22, 2.22], "bond_index_ICOBI": [0.32, 0.32]}}, "height_of_its_lowest_Hf_over_the_outermost_Mo_and_N_ang": 1.94, "its_most_changed_bonds_free_and_adsorbed_ang": {"Hf–O": [[1.919, 2.097], [1.919, 2.097], [1.919, 2.095], [1.92, 2.095]], "C–O": [[1.41, 1.431], [1.412, 1.431], [1.412, 1.429], [1.412, 1.429]], "C–H": [[1.091, 1.109], [1.092, 1.109], [1.091, 1.106], [1.091, 1.106]]}, "largest_move_in_the_slab_but_for_H_ang": {"N": 0.17}, "shortest_distance_to_its_periodic_images_ang": 3.51}, "parts_of_the_energy_eV": {"straining_the_slab": 0.63, "straining_the_adsorbate": 3.93, "between_its_periodic_images_without_the_slab": -0.09, "joining_the_two_in_those_shapes": -9.04}, "rVV10's_term_within_the_whole_eV": -2.13, "bader_charges_e": {"net_on_the_adsorbate's_atoms": -0.93, "at_its_closest_bonds_before_and_after": {"surface Mo (which had 3 N among its neighbours)": [0.94, 0.97], "adsorbate O (which had bonds to 1 C and 1 Hf)": [-1.27, -1.23], "surface Mo (which had 2 N among its neighbours)": [0.62, 0.78]}}, "dipole_of_the_free_adsorbate_debye": 0.23, "work_function_clean_and_covered_eV": [3.79, 2.23], "d_band_centre_of_the_clean_site_from_the_fermi_level_eV": {"Mo": -0.35}, "structure": {"about": "In Å, from the slab's nearest atom, with z along the outward normal.", "cell_ang": [[12.014, 0.0, 0.0], [0.0, 12.014, 0.0], [0.0, 0.0, 30.0]], "adsorbate": ["Hf -1.56 -4.58 2.06", "C -3.33 -8.47 2.75", "C -3.58 -7.01 3.15", "C -2.93 -6.80 4.53", "C -5.08 -6.75 3.23", "O -2.97 -6.11 2.22", "H -3.56 -9.16 3.56", "H -4.04 -8.73 1.94", "H -2.29 -8.62 2.45", "H -1.91 -7.17 4.52", "H -3.48 -7.35 5.30", "H -2.93 -5.75 4.80", "H -5.28 -5.72 3.51", "H -5.56 -7.42 3.94", "H -5.53 -6.94 2.24", "C 1.96 -2.41 3.23", "C 0.46 -2.14 3.16", "C 0.21 -0.68 2.75", "C -0.19 -2.35 4.53", "O -0.14 -3.04 2.23", "H 2.41 -2.21 2.25", "H 2.44 -1.73 3.95", "H 2.16 -3.44 3.52", "H 0.44 0.01 3.56", "H 0.93 -0.42 1.94", "H -0.83 -0.53 2.45", "H -1.21 -1.99 4.51", "H -0.19 -3.40 4.80", "H 0.35 -1.80 5.30", "C 2.32 -6.39 2.75", "C 0.88 -6.61 3.19", "C 0.59 -8.11 3.25", "C 0.70 -5.97 4.56", "O -0.03 -6.00 2.27", "H 3.02 -6.68 3.54", "H 2.54 -7.05 1.89", "H 2.50 -5.34 2.50", "H 0.70 -8.55 2.25", "H -0.42 -8.31 3.61", "H 1.30 -8.62 3.90", "H 1.24 -6.54 5.32", "H 1.09 -4.96 4.56", "H -0.35 -5.94 4.85", "C -3.82 -3.18 4.56", "C -3.99 -2.54 3.18", "C -3.71 -1.04 3.25", "C -5.44 -2.76 2.75", "O -3.09 -3.15 2.27", "H -4.36 -2.61 5.32", "H -4.21 -4.20 4.55", "H -2.77 -3.21 4.85", "H -4.43 -0.54 3.90", "H -3.81 -0.61 2.25", "H -2.70 -0.84 3.62", "H -6.14 -2.47 3.53", "H -5.62 -3.81 2.50", "H -5.66 -2.10 1.89"], "nearest_atoms_of_the_slab": ["Mo 0.00 0.00 0.00", "Mo -3.11 -9.15 0.00", "Mo -0.03 -6.00 0.07", "Mo -3.08 -3.15 0.07", "Mo -3.03 -6.10 0.01", "Mo -0.08 -3.05 0.01", "Mo -6.07 -3.07 -0.10", "Mo 2.96 -6.08 -0.10", "Mo -6.10 -6.11 -0.02", "Mo 2.99 -3.04 -0.01", "Mo -0.06 -9.08 -0.12", "Mo -3.05 -0.07 -0.12", "N -7.57 -1.54 0.30", "N 4.46 -7.61 0.30", "N -4.60 -10.62 0.30", "N 1.49 1.46 0.30", "N -4.64 -4.61 0.23", "N 1.53 -4.55 0.23", "N -1.58 -1.51 0.14", "N -1.54 -7.64 0.14", "Mo -6.07 -0.08 -0.02", "Mo 2.96 -9.07 -0.02", "Mo -6.08 -9.10 -0.13", "Mo 2.97 -0.05 -0.13", "Mo -1.56 -4.58 -1.73", "Mo -4.58 -1.57 -1.76", "Mo 1.46 -7.58 -1.76"]}}, "as_the_other_functionals_relaxed_it": {"rev-vdW-DF2": {"lattice_longer_by_percent": 0.3, "bond_from_its_O_to_Mo_ang": 2.2}, "vdW-DF2": {"lattice_longer_by_percent": 2.9, "bond_from_its_O_to_Mo_ang": 2.28}}, "orbital_levels_from_the_vacuum_eV": {"about": "An empty level within 1.2 eV of the vacuum is left out.", "r²SCAN+rVV10": {"free_adsorbate": {"highest_filled": -6.15}}}, "runs_below": "They are those on the slab with its adsorbate, and any that ran out of memory. The references' had like inputs, and are left out with their warnings. The first steps were stopped after six on purpose, which the DFT code can call a failure.", "run_times": ["relaxations with a learned potential, and not DFT (153 atoms): 71 s on one shared H100.", "search for poses with the learned potential PET-MAD-S 1.6.0 and D3 (153 atoms): 1,754 s on 16 vCPUs (Intel Xeon).", "r²SCAN+rVV10 first steps from several poses in the DFT code, 2 runs (153 atoms): 2,423 to 3,350 s each on 8 vCPUs (Intel Xeon).", "r²SCAN+rVV10 relaxation (153 atoms): 2,025 s on 8 vCPUs (Intel Xeon).", "r²SCAN+rVV10 single point (153 atoms): 757 s on 16 vCPUs (AMD EPYC).", "rev-vdW-DF2 relaxation (153 atoms): 2,361 s on 8 vCPUs (Intel Xeon).", "rev-vdW-DF2 single point (153 atoms): 122 s on 16 vCPUs (AMD EPYC).", "run in the DFT code that needed more memory, 2 runs: 52 to 107 s each on 8 vCPUs (AMD EPYC).", "vdW-DF2 relaxation (153 atoms): 813 s on 16 vCPUs (Intel Xeon).", "vdW-DF2 single point (153 atoms): 166 s on 16 vCPUs (AMD EPYC)."]}